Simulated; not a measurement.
{"formula": "Mg2TeSe", "space_group": "I-42d", "property": "self-trapping of a carrier as a small polaron", "of": {"carrier": "electron"}, "method": {"name": "r²SCAN+rVV10 supercell at one k-point, searched from several distortions in PBEsol, with the carrier's self-interaction avoided by taking its energy from an orbital of the distorted, neutral cell and its forces from a run with a twentieth of it", "program": "VASP 6.6.1, with our DFT code for the permittivities", "known_error": "In 34 cases in oxides and halides, of which only three were free holes, it agreed with measurement on whether a carrier traps itself."}, "notes": ["A starting distortion around a single atom was calculated for Mg, and for no other element.", "The values leave out spin–orbit coupling.", "The remaining notes are on the crystal's structure and ground state.", "The gap in r²SCAN+rVV10 is typically 20 to 30% too narrow, by our tests.", "With spin–orbit coupling a gap in r²SCAN+rVV10 is usually too narrow, so it needn't be nearer the real one than the gap without."], "structure": {"cell": {"a": 6.189, "c": 12.314}, "sites": [["Mg", "8d", 0.2773, 0.25, 0.125], ["Te", "4a", 0, 0, 0], ["Se", "4b", 0, 0, 0.5]], "relaxed_in": "r²SCAN+rVV10", "starting_structure": "a calculated one from the Alexandria database"}, "values": {"trapping_energy_eV": 0.0}, "ground_state": {"method": "r²SCAN+rVV10", "program": "our DFT code", "energy_above_hull_meV_per_atom": 22, "magnetic_order": "none"}, "notes_on_the_results": {"notes": ["The supercell has 48 atoms, and its images lie 11.6 Å apart. In that cell, at one mean-value k-point, away from Γ, VASP relaxed two starting distortions with PBEsol, in which none bound the electron, and then the likeliest of them with r²SCAN+rVV10. In r²SCAN+rVV10, at that k-point, the undistorted cell's lowest empty orbital is 46% on Mg, 31% on Te and 23% on Se, counting only what lies within spheres about the atoms, which would miss much of it if it is s-like.", "No self-trapped electron was found. From the likeliest starting structure it spread too far to count as localised in both functionals, even when the forces that it exerts on the atoms were artificially increased. So the trapping energy is given as 0. A large polaron, wider than the cell, isn't ruled out.", "The remaining notes are on the crystal's structure and ground state.", "An estimate puts this formula's other structure higher. It rests on a stored DFT result in our DFT code's r²SCAN, shifted by a fit to the scale of our DFT code's r²SCAN+rVV10. Only the shift depends on a structure that a learned potential relaxed."]}, "run_times": {"this_property": ["Our DFT code, r²SCAN single point, 2 runs (8 atoms): 7 s (36 k-points) and 9 s (144 k-points) on 4 vCPUs (AMD EPYC).", "Our DFT code, r²SCAN single point with band energies, 2 runs (8 atoms, 36 k-points): 10 s (bands at 9 k-points) and 12 s (bands at 49 k-points) on 4 vCPUs (AMD EPYC).", "Our DFT code, r²SCAN DFPT Γ-point phonons, permittivity and Born charges with their ground state (8 atoms, 36 k-points, further k-points of its own for the field's response): 87 s on 4 vCPUs (AMD EPYC).", "pydefect, finite-size charge corrections: 3 s on 4 vCPUs (AMD EPYC)."]}}